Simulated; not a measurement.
{"formula": "KMo2SbO8", "space_group": "P-1", "property": "effective masses", "method": {"name": "r²SCAN without spin–orbit coupling or phonons, as the bare bands' conductivity masses, averaged over each edge's carriers at 300 K", "program": "The DFT code and BoltzTraP2 26.3.1"}, "notes": ["A carrier's mass is the harmonic mean over directions.", "The distance to the next band is the least at one k-point, among the states within 0.1 eV of the edge.", "Values are capped at 50 mₑ. A heavier mass is only rough, and the interpolation's noise can make it far too light.", "Coordinates of k are in the reciprocal axes of the conventional cell.", "The remaining notes are on the crystal's structure and ground state.", "The gap in r²SCAN is typically 20 to 30% too narrow, by our tests."], "caution": "Some of these results are doubtful; see the notes after them.", "values": {"electron_mass_mₑ": 6.2, "electron_masses_by_direction_mₑ": {"at 6° from a": 3.0, "at 8° from the normal to the ab plane": 6.4, "normal to the ac plane": "over 50"}, "electron_density_of_states_mass_mₑ": 9.9, "effective_density_of_conduction_states_at_300_K_per_cm3": 7.8e+20, "conduction_bottom_at": "near k = (−0.3, 0.58, 0.29)", "distance_to_the_next_conduction_band_eV": 0.11, "hole_mass_mₑ": 1.3, "hole_masses_by_direction_mₑ": {"at 5° from [101]": 0.5, "at 22° from a": 4.8, "at 3° from the normal to the ac plane": 24}, "hole_density_of_states_mass_mₑ": 3.2, "effective_density_of_valence_states_at_300_K_per_cm3": 1.4e+20, "valence_top_at": "zone-boundary point k = (0.5, 0, −0.5)", "distance_to_the_next_valence_band_eV": 0.57}, "structure": {"cell": {"a": 4.989, "b": 7.675, "c": 10.357, "alpha": 91.66, "beta": 100.3, "gamma": 106.81}, "sites": [["K", "2i", 0.0694, 0.4634, 0.1927], ["Mo", "2i", 0.1467, 0.2558, 0.5729], ["Mo", "2i", 0.2894, 0.1366, 0.9642], ["Sb", "2i", 0.4372, 0.0218, 0.3015], ["O", "2i", 0.0066, 0.3043, 0.4187], ["O", "2i", 0.1223, 0.0197, 0.1135], ["O", "2i", 0.1335, 0.7957, 0.3255], ["O", "2i", 0.2316, 0.3447, 0.9754], ["O", "2i", 0.3055, 0.0748, 0.5411], ["O", "2i", 0.3703, 0.8348, 0.9368], ["O", "2i", 0.3864, 0.1313, 0.7971], ["O", "2i", 0.3985, 0.4517, 0.6475]], "relaxed_in": "r²SCAN", "starting_structure": "a calculated one from the Materials Project"}, "ground_state": {"method": "r²SCAN", "program": "dft", "energy_above_hull_meV_per_atom": 0, "magnetic_order": "none"}, "notes_on_the_results": {"notes": ["Electrons, whose edge lies at a point near k = (−0.3, 0.58, 0.29): 3.05 mₑ at 6° from a, 6.38 at 8° from the normal to the ab plane and 660 normal to the ac plane, with a harmonic mean of 6.17. Their density-of-states mass, with all bands and valleys, is 9.90 mₑ. At the edge's own wavevector, the next band lies 0.35 eV higher. Among the states within 0.1 eV of the edge, that vertical distance falls to about 0.11 eV."], "on_the_method": {"known_error": "We have no test on bands as narrow as its electrons', whose masses depend strongly on the functional, and whose real carriers often hop as small polarons, while in our tests the holes' masses of nine semiconductors were 13% off HSE06's."}}, "run_times": {"this_property": ["r²SCAN single point with band energies, 5 runs (24 atoms, 24 k-points): from 24 s (bands at 82 k-points) to 29 s (bands at 320 k-points) on 16 vCPUs, summing to 2.2 min.", "r²SCAN single point with band energies (24 atoms, 24 k-points, bands at 1 k-point): 19 s on 4 vCPUs (AMD EPYC).", "BoltzTraP2, band interpolation and Boltzmann transport (24 atoms, 5 bands, 590 irreducible k-points): 8 s on 4 vCPUs (AMD EPYC).", "Together these used 36 vCPU-minutes."]}}